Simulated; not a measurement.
{"formula": "C8H16N2NiS2", "space_group": "C2/c", "property": "electric field gradients and quadrupole couplings", "method": {"name": "r²SCAN+rVV10", "program": "our DFT code", "known_error": "In our tests on 74 crystals, 83 quadrupole couplings of various elements lay typically 10% from the measured ones, and within 25% four times in five, though small ones can be far off."}, "notes": ["The gradients are for atoms at rest. Vzz is the tensor's principal value of largest size. A coupling is the size of eQVzz/h, for the isotope's tabulated quadrupole moment Q (Stone, IAEA, INDC(NDS)-0833, 2021). A site's number counts its element's sites in the structure's order.", "The gradient at Ni is less sure than the known error says. In our repeats of gradients over 0.3 × 10²¹ V/m² that passed our other checks, our DFT code's and VASP's sizes differed by over a quarter at 17 of 48 sites of Ni and 12 of 44 of Ir, against 4% of all others.", "Our tests had no ²H, and no ¹⁴N in a molecule. Where water or a CH₃, NH₃ or NH₄ group turns, a measured coupling is an average, and can be far smaller."], "caution": "The crystal's structure or ground state is in some doubt; see the notes after the results.", "structure": {"cell": {"a": 15.317, "b": 7.186, "c": 9.567, "beta": 111.12}, "sites": [["N", "8f", 0.0812, 0.2017, 0.2674], ["H", "8f", 0.046, 0.2462, 0.0356], ["H", "8f", 0.0602, 0.4535, 0.1445], ["H", "8f", 0.1023, 0.4447, 0.401], ["H", "8f", 0.1102, 0.2304, 0.4997], ["H", "8f", 0.1814, 0.1298, 0.1768], ["H", "8f", 0.2128, -0.0024, 0.9961], ["H", "8f", 0.2254, 0.271, 0.3391], ["H", "8f", 0.2264, 0.4263, 0.1174], ["Ni", "4e", 0, 0.992, 0.25], ["C", "8f", 0.0325, 0.3109, 0.1292], ["C", "8f", 0.0724, 0.305, 0.3962], ["C", "8f", 0.179, 0.1538, 0.288], ["C", "8f", 0.206, 0.0223, 0.8798], ["S", "8f", 0.1152, 0.1982, 0.7959]], "relaxed_in": "r²SCAN+rVV10", "starting_structure": "a measured one from the Crystallography Open Database"}, "values": {"sites": {"N": {"Vzz_1e21_V_per_m2": -6.37, "asymmetry": 0.01, "Vzz_axis": "at 73° to its shortest bond (to C)", "isotope": "14N", "quadrupole_coupling_size_MHz": 3.15, "highest_NQR_line_MHz": 2.37}, "H1": {"Vzz_1e21_V_per_m2": 2.55, "asymmetry": 0.07, "isotope": "2H", "quadrupole_coupling_size_MHz": 0.177, "highest_NQR_line_MHz": 0.135}, "H2": {"Vzz_1e21_V_per_m2": 2.56, "asymmetry": 0.06, "isotope": "2H", "quadrupole_coupling_size_MHz": 0.177, "highest_NQR_line_MHz": 0.135}, "H3": {"Vzz_1e21_V_per_m2": 2.52, "asymmetry": 0.06, "isotope": "2H", "quadrupole_coupling_size_MHz": 0.174, "highest_NQR_line_MHz": 0.133}, "H4": {"Vzz_1e21_V_per_m2": 2.62, "asymmetry": 0.05, "isotope": "2H", "quadrupole_coupling_size_MHz": 0.181, "highest_NQR_line_MHz": 0.138}, "H5": {"Vzz_1e21_V_per_m2": 2.7, "asymmetry": 0.06, "isotope": "2H", "quadrupole_coupling_size_MHz": 0.187, "highest_NQR_line_MHz": 0.143}, "H6": {"Vzz_1e21_V_per_m2": 2.77, "asymmetry": 0.03, "isotope": "2H", "quadrupole_coupling_size_MHz": 0.192, "highest_NQR_line_MHz": 0.145}, "H7": {"Vzz_1e21_V_per_m2": 2.66, "asymmetry": 0.04, "isotope": "2H", "quadrupole_coupling_size_MHz": 0.184, "highest_NQR_line_MHz": 0.14}, "H8": {"Vzz_1e21_V_per_m2": 2.79, "asymmetry": 0.02, "isotope": "2H", "quadrupole_coupling_size_MHz": 0.193, "highest_NQR_line_MHz": 0.146}, "Ni": {"Vzz_1e21_V_per_m2": -14.9, "asymmetry": 0.13, "isotope": "61Ni", "quadrupole_coupling_size_MHz": 58.4, "highest_NQR_line_MHz": 29.3}, "C1": {"Vzz_1e21_V_per_m2": 3.05, "asymmetry": 0.48}, "C2": {"Vzz_1e21_V_per_m2": 3.05, "asymmetry": 0.48}, "C3": {"Vzz_1e21_V_per_m2": 2.88, "asymmetry": 0.21}, "C4": {"Vzz_1e21_V_per_m2": 1.92, "asymmetry": 0.31}, "S": {"Vzz_1e21_V_per_m2": 20.3, "asymmetry": 0.72, "isotope": "33S", "quadrupole_coupling_size_MHz": 34.1, "highest_NQR_line_MHz": 18.5}}}, "ground_state": {"method": "r²SCAN+rVV10", "program": "our DFT code", "energy_above_hull_meV_per_atom": 149, "magnetic_order": "none"}, "notes_on_the_results": {"notes": ["Among the atoms of N, Vzz lies along 2 different directions.", "By Löwdin's projections, N's p orbital along the axis of Vzz holds 1.53 electrons, and the two across it 1.18 each on average. These counts move charge from anions to cations, so they compare only between sites with like neighbours, and to about 0.03 electron. In our tests such counts followed large changes of a gradient, but not always those of about 10%.", "The remaining notes are on the crystal's structure and ground state.", "In our tests on crystals of molecules, so narrow a gap in r²SCAN+rVV10 was typically 40 to 50% narrower than HSE06's."]}, "run_times": {"this_property": ["Our DFT code, r²SCAN+rVV10 single point with electric field gradients (58 atoms, 100 k-points): 20 s on 16 vCPUs (AMD EPYC).", "Our DFT code, r²SCAN+rVV10 single point (58 atoms, 100 k-points): 29 s on 16 vCPUs (AMD EPYC).", "Together these used 13 vCPU-minutes."]}}